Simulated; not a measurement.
{"formula": "MgHfFe4", "space_group": "F-43m", "property": "relaxed structure and formation energy", "method": {"name": "r²SCAN", "program": "dft", "known_error": "On magnetic metals in our tests, it missed measured formation enthalpies by 0.08 eV per atom and volumes by 2% on average. Its competing phases and elements may have used any of our builds. Put on one zero, their energies agreed within 0.13 meV per atom in nine of ten, but about one magnetic run in fifty ended in another state."}, "notes": ["A learned potential took the relaxation's first steps, and DFT finished it. No distortion of lower symmetry was looked for, except any that an order of spins or orbitals brings, so the crystal may be unstable against one.", "The values with spin–orbit coupling rest on a further run, with no atom moved and the spins started along c. All the others leave it out.", "The hull is built from a list of measured and predicted phases of these elements, in the same method. Most of those were relaxed by a learned potential and then loosely by DFT, which in a few left the potential's cell as it was.", "In our tests the cohesive energies of 22 transition metals missed by 0.4 eV per atom on average, and a compound carries its elements' errors in proportion.", "The states at the Fermi level are averaged over about 0.1 eV.", "Our list of phases has no other structure of this formula, so none was compared.", "r²SCAN puts the magnetic metals Cr, Fe and Co too low in energy beside many of their compounds, so one that has been made can seem unstable, most of all where that element is among its competing phases. In our tests, the formation energies of CoSb, Co₂P, Zr₂Co, HfCo₂, FeGe, FeSi and Cr₃Si lay about 0.1 to 0.2 eV per atom above measured ones, but those of Pt's alloys with Cr or Fe (CrPt₃, FePt, FePt₃ and Fe₃Pt) lay about as far below.", "r²SCAN can give a metal moments that are too large, or that the real one lacks, and can choose the wrong order."], "structure": {"cell": {"a": 6.99}, "sites": [["Mg", "4a", 0, 0, 0], ["Hf", "4c", 0.25, 0.25, 0.25], ["Fe", "16e", 0.624, 0.624, 0.624]], "relaxed_in": "r²SCAN", "before_relaxation": {"source": "a calculated one from the Alexandria database", "space_group": "F-43m", "cell": {"a": 6.879}, "sites": [["Mg", "4a", 0, 0, 0], ["Hf", "4c", 0.25, 0.25, 0.25], ["Fe", "16e", 0.6258, 0.6258, 0.6258]]}}, "values": {"formation_energy_eV_per_atom": -0.035, "energy_above_hull_meV_per_atom": 96, "cohesive_energy_eV_per_atom": 4.49, "band_gap_eV": 0.0, "states_at_fermi_level_per_eV_per_atom": 1.23, "unenhanced_sommerfeld_coefficient_mJ_per_K2_per_mol_of_atoms": 2.89, "density_g_per_cm3": 8.29, "volume_Å3_per_atom": 14.23, "magnetic_order": "ferrimagnetic", "kind_of_order_is_decided_in_this_method": true, "net_moment_μB_per_formula_unit": 8.16, "formation_energy_with_spin_orbit_eV_per_atom": -0.037, "band_gap_with_spin_orbit_eV": 0.0, "states_at_fermi_level_with_spin_orbit_per_eV_per_atom": 1.13, "dimensions_of_bonding": 3, "is_polar": false, "nearest_neighbours_Å": {"Fe–Fe": 2.45, "Hf–Fe": 2.9, "Mg–Fe": 2.9}, "neighbours": {"Mg": "12 Fe at 2.90 Å and 4 Hf at 3.03 Å", "Hf": "12 Fe at 2.90 Å and 4 Mg at 3.03 Å", "Fe": "6 Fe (3 at 2.45 and 3 at 2.49 Å), 3 Hf at 2.90 Å and 3 Mg at 2.90 Å [icosahedron]"}, "lowest_mixture_of_other_formulas": [{"formula": "HfFe5", "space_group": "F-43m", "share_of_atoms": 0.667, "formation_energy_eV_per_atom": -0.133, "structure_is_by_analogy": true}, {"formula": "HfFe2", "space_group": "Fd-3m", "share_of_atoms": 0.167, "formation_energy_eV_per_atom": -0.256, "structure_is_from": "the Materials Project"}, {"formula": "Mg", "share_of_atoms": 0.167}], "energy_above_that_mixture_meV_per_atom": 96}, "notes_on_the_results": {"notes": ["The formation energy is relative to hcp Mg, hcp Hf and ferromagnetic bcc Fe."]}, "run_times": {"relaxation_and_ground_state": ["The learned potential PET-OMat, first guess at the structure, which DFT may not use (6 atoms): 15 s on 4 vCPUs (Intel Xeon).", "r²SCAN single point, 2 runs (6 atoms, spin-polarised): 18 s (5×5×5 k-mesh) and 28 s (8×8×8 k-mesh, light settings) on 4 vCPUs (Intel Xeon).", "r²SCAN relaxation (6 atoms, 8×8×8 k-mesh, spin-polarised, 7 steps): 33 s on 4 vCPUs (Intel Xeon).", "r²SCAN relaxation, 3 runs (spin-polarised): from 20 s (12 atoms, 256 k-points, 6 steps) to 26 s (6 atoms, 432 k-points, 8 steps) on 16 vCPUs, summing to 70 s.", "r²SCAN single point, 8 runs: from 8 s (6 atoms, 8×8×8 k-mesh, spin-polarised, light settings) to 38 s (12 atoms, 256 k-points, spin-polarised, light settings) on 4 vCPUs, summing to 3.2 min.", "r²SCAN single point, 2 runs (12 atoms, spin-polarised): 8 s (256 k-points, light settings) and 16 s (500 k-points) on 16 vCPUs (AMD EPYC).", "r²SCAN single point with band energies (6 atoms, 1,024 k-points, bands at 96 k-points, spin-polarised): 34 s on 4 vCPUs (Intel Xeon).", "r²SCAN single point with density of states (6 atoms, 6×6×6 k-mesh, 12×12×12 k-mesh for the density of states, spin-polarised): 29 s on 4 vCPUs (Intel Xeon).", "r²SCAN+SOC single point with density of states (6 atoms, 6×6×6 k-mesh, 12×12×12 k-mesh for the density of states): 18 s on 16 vCPUs (AMD EPYC).", "Together these used 53 vCPU-minutes."]}}